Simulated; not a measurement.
{"formula": "Hf2Pd2GaBi", "space_group": "I-42d", "property": "spin–orbit splittings at the band edges", "method": {"name": "r²SCAN with spin–orbit coupling", "program": "dft", "known_error": "In our tests on 11 semiconductors with no atom heavier than tellurium, r²SCAN's split-off energies were typically 5% under the measured ones (in Carrier and Wei, arXiv:cond-mat/0403409), while its gaps are usually too narrow, and its spin splittings have had only one test against measurement (Sakano et al., arXiv:1205.3005)."}, "notes": ["The bands, and so the gap, were made self-consistent with spin–orbit coupling, with no atom moved.", "Coordinates of k are in the reciprocal axes of the conventional cell.", "The remaining notes are on the crystal's structure and ground state.", "Without spin–orbit coupling, the gap in r²SCAN of a compound of Pb, Bi or Po can be far wider than the real one, as it is in PbTe and Bi₂Te₃."], "structure": {"cell": {"a": 6.305, "c": 12.529}, "sites": [["Hf", "8c", 0, 0, 0.2428], ["Pd", "8d", 0.2382, 0.25, 0.125], ["Ga", "4a", 0, 0, 0], ["Bi", "4b", 0, 0, 0.5]], "relaxed_in": "r²SCAN", "starting_structure": "a calculated one from the Open Quantum Materials Database"}, "values": {"r²SCAN_gap_without_the_coupling_eV": 0.42, "r²SCAN_gap_with_the_coupling_eV": 0.41, "valence_top_at": "near k = (0.02, 0.01, 0.01)", "conduction_bottom_at": "near k = (0.02, 0.01, 0.01)", "valence_spin_splitting_meV": 12, "valence_spin_splitting_coefficient_α_eV_Å": 0.27, "conduction_spin_splitting_meV": 12, "conduction_spin_splitting_coefficient_α_eV_Å": 0.29}, "ground_state": {"method": "r²SCAN", "program": "dft", "energy_above_hull_meV_per_atom": 11, "magnetic_order": "none"}, "notes_on_the_results": {"notes": ["Without the coupling, the valence edge at Γ has three levels within 16 meV. With it, the second pair of levels there lies 13 meV lower than the first, and the third 31 meV lower. The closest fit to one threefold level has a split-off energy of 21 meV. That doesn't count as a value, since unrelated levels can fit so small an energy by chance.", "Without the coupling, the conduction edge isn't a threefold level that lies clear of the other bands, so it gets no split-off energy.", "Spins at the valence edge: the band's two branches lie 12 meV apart. The edge lies 0.024 Å⁻¹ from Γ, where time reversal makes them meet, and 3.3 meV higher than the band there. Near Γ they part by 2αk, with a linear coefficient α of 0.27 eV Å across [0 0 1] and next to nothing along it. The spins turn the opposite way to k as k goes round the point, in Dresselhaus's pattern. Their component along any one axis makes up at most 50% of their squared length, with each direction of k weighted by its splitting squared. Rashba's pattern makes up 0% of the spins' squared length, with the same weights.", "Spins at the conduction edge: the band's two branches lie 12 meV apart. The edge lies 0.023 Å⁻¹ from Γ, where time reversal makes them meet, and 1.2 meV lower than the band there. Near Γ they part by 2αk, with a linear coefficient α of 0.29 eV Å across [0 0 1] and next to nothing along it. The spins turn the opposite way to k as k goes round the point, in Dresselhaus's pattern. Their component along any one axis makes up at most 50% of their squared length, with each direction of k weighted by its splitting squared. Rashba's pattern makes up 0% of the spins' squared length, with the same weights."]}, "run_times": {"this_property": ["r²SCAN+SOC single point with band energies (12 atoms, 75 k-points, with a search for the band edges over many further k-points): 69 s on 16 vCPUs (AMD EPYC)."]}}